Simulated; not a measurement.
{"formula": "RbBS3", "space_group": "P2_1/c", "property": "Bader charges", "method": {"name": "r²SCAN, with Bader's analysis of the density", "program": "our DFT code", "known_error": "In our tests on over 100 crystals, our DFT code's and VASP's mean charges of an element differed by 0.01 e in the median, and by about 0.3 e at most, in perchlorates, where our DFT code's match a calculation with all the electrons."}, "notes": ["Sites are numbered by element in the order of the structure's list, and are given only where an element's atoms differ by 0.05 e or more.", "A Bader charge is not an oxidation state: in a salt it's usually smaller, and in an alloy it also counts how the atoms share the space.", "Our own script averages the atoms' charges, and gives any maximum of the density on a bond between two like atoms of a non-metal or metalloid to those atoms.", "The remaining notes are on the crystal's structure and ground state.", "The gap in r²SCAN is typically 20 to 30% too narrow, by our tests."], "structure": {"cell": {"a": 7.128, "b": 11.925, "c": 5.83, "beta": 105.04}, "sites": [["Rb", "4e", 0.2412, 0.0802, 0.2976], ["B", "4e", 0.2084, 0.7317, 0.1839], ["S", "4e", 0.0557, 0.6962, 0.8731], ["S", "4e", 0.31, 0.5972, 0.348], ["S", "4e", 0.4337, 0.6772, 0.6689]], "relaxed_in": "r²SCAN", "starting_structure": "a measured one from the Crystallography Open Database"}, "values": {"mean_charges_e": {"Rb": 0.85, "B": 1.63, "S": -0.83}, "charges_of_unlike_sites_e": {"S1": -1.2, "S2": -0.67, "S3": -0.62}, "mean_basin_volumes_Å3": {"Rb": 29.2, "B": 3.6, "S": 28.9}}, "ground_state": {"method": "r²SCAN", "program": "our DFT code", "energy_above_hull_meV_per_atom": 0, "magnetic_order": "none"}, "run_times": {"this_property": ["Our DFT code, r²SCAN single point with Bader charges (20 atoms, 80 k-points): 13 s on 16 vCPUs (AMD EPYC)."]}}